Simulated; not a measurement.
{"formula": "Co2FeSe4", "space_group": "Cm", "property": "orbital make-up of the electronic states", "method": {"name": "r²SCAN, with Löwdin's projections of the states", "program": "our DFT code", "known_error": "In our tests on 61 crystals, our DFT code and VASP agreed within 0.05 eV on a centre and 1 point on a share nine times in ten, but another choice of orbitals often changes a share by 10 to 60% of itself, and typically moves a centre by 0.1 eV, or by 0.3 for an early metal's d and 0.7 for a metal's p."}, "notes": ["Our DFT code projects the states on free atoms' orbitals, made orthogonal by Löwdin's method, and our own script averages over energy, so counts and shares are approximate.", "A shell's centre is the mean energy of the middle 80% of its filled states, over all its element's atoms, and its marks are the means around their 10% and 90% points. Its count includes its share of the bonds, so a formally empty shell has one too.", "Energies are from the Fermi level, and states are counted down to −12 eV, or −17 for Se 4p. A shell may have gaps between its marks, so its centre is a mean and needn't be a level. Weight in a distant band can pull a mark far out, and the centre too.", "Densities of states are of both spins, and are converged to about 5%, except beside narrow peaks and in dips. Those at the Fermi level are averaged over about 0.1 eV, so beside a steep edge they take in its tail.", "The rest of the states lies in shells that aren't named, such as most elements' outer s, or in no orbital, as between the atoms. Most metals' empty p shells aren't projected on, so their neighbours' counts and shares take in part of that weight.", "These states are calculated without spin–orbit coupling, which would split Se 4p.", "The remaining notes are on the crystal's structure and ground state.", "Without a U, r²SCAN can turn an insulating sulfide or selenide with moments into a metal, as r²SCAN did GaV₄S₈ in our tests, though most such metals had no gap in HSE06 either.", "r²SCAN can give a metal moments that are too large, or that the real one lacks, and can choose the wrong order."], "caution": "The crystal's structure or ground state is in some doubt; see the notes after the results.", "structure": {"cell": {"a": 12.481, "b": 3.649, "c": 6.19, "beta": 120.09}, "sites": [["Co", "2a", 0, 0, 0], ["Co", "2a", 0.2754, 0, 0.2854], ["Fe", "2a", 0.5104, 0, 0.5561], ["Se", "2a", 0.1367, 0, 0.8392], ["Se", "2a", 0.3765, 0, 0.7452], ["Se", "2a", 0.6213, 0, 0.2934], ["Se", "2a", 0.8922, 0, 0.2405]], "relaxed_in": "r²SCAN", "starting_structure": "a calculated one from the Alexandria database"}, "values": {"filled_shells": {"Co 3d": {"electrons_per_atom": 7.7, "centre_eV": -1.98, "lower_mark_eV": -4.2, "upper_mark_eV": -0.7}, "Fe 3d": {"electrons_per_atom": 6.4, "centre_eV": -3.8, "lower_mark_eV": -5.5, "upper_mark_eV": -1.1}, "Se 4p": {"electrons_per_atom": 4.5, "centre_eV": -3.85, "lower_mark_eV": -6.2, "upper_mark_eV": -1.0}}, "states_at_the_fermi_level_per_eV_per_atom": 0.35, "mean_states_per_eV_per_atom_in_ranges_from_the_fermi_level": {"−1.5 to 0 eV": 0.99, "−0.3 to 0 eV": 0.48, "0 to 0.3 eV": 0.39, "0 to 1.5 eV": 0.69}, "shares_at_the_fermi_level_percent": {"Se 4p": 45, "Co 3d": 33, "Fe 3d": 17, "the rest": 5}, "states_at_the_fermi_level_per_eV_per_atom_of_its_element": {"Co 3d": 0.41, "Fe 3d": 0.43, "Se 4p": 0.28}}, "ground_state": {"method": "r²SCAN", "program": "our DFT code", "energy_above_hull_meV_per_atom": 93, "magnetic_order": "antiferromagnetic"}, "notes_on_the_results": {"notes": ["Within 1.5 eV of the Fermi level the density of states, per eV and atom and averaged over about 0.1 eV, is highest (1.56) at −1.35 eV. It stays above half of that from −2.38 to −0.48 eV, which reaches beyond those 1.5 eV. Within 1.5 eV of the Fermi level it is lowest (0.34) at +0.05 eV.", "The remaining notes are on the crystal's structure and ground state.", "Another structure of this formula, one from the Materials Project in space group C2/m, lies 28 meV per atom below the crystal.", "In its magnetic order, a distortion strains the crystal by up to 1.5% and shifts atoms by up to 0.05 Å, which is averaged out in the structure that is given."]}, "run_times": {"this_property": ["Our DFT code, r²SCAN single point with density of states (14 atoms, 245 k-points, 1,440-point k-mesh for the density of states, spin-polarised): 7.1 min on 16 vCPUs (Intel Xeon)."]}}